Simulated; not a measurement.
{"formula": "Nb4MnRu3", "space_group": "P4/mmm", "property": "Mössbauer parameters", "of": {"nucleus": "99Ru"}, "method": {"name": "r²SCAN", "program": "dft", "known_error": "In our tests its isomer shifts missed 11 measured ones by 0.06 mm/s on average, of a range of 1.9."}, "notes": ["The parameters are for atoms at rest. Velocities are for the γ ray of 89.4 keV. The coupling is eQVzz, for the excited level's tabulated quadrupole moment Q of +231 mb (Stone, IAEA, INDC(NDS)-0833, 2021). A site's number counts its element's sites in the structure's order.", "The hyperfine field rests on the calculated magnetic order, leaves out its orbital and dipolar parts, which can be as large, and isn't given as a value. In our tests on two oxides, with parallel spins, it was 0.9 and 2.9 times the measured one.", "The isomer shift is against Ru metal, from the density at the nucleus by a straight line that is fitted to the measured shifts of 11 sites. Four of those are complex ions, which we calculated in salts of our own choice. We haven't compared this nucleus's calculated couplings with measured ones.", "The gradients are those of the magnetic state, whose order, uneven filling of the orbitals or slight distortion can give a site a gradient or an asymmetry that the structure's symmetry forbids.", "The remaining notes are on the crystal's structure and ground state.", "r²SCAN can give a metal moments that are too large, or that the real one lacks, and can choose the wrong order."], "caution": "The crystal's structure or ground state is in some doubt; see the notes after the results.", "structure": {"cell": {"a": 3.067, "c": 13.104}, "sites": [["Nb", "2g", 0, 0, 0.1156], ["Nb", "2g", 0, 0, 0.3714], ["Mn", "1c", 0.5, 0.5, 0], ["Ru", "1d", 0.5, 0.5, 0.5], ["Ru", "2h", 0.5, 0.5, 0.238]], "relaxed_in": "r²SCAN", "starting_structure": "a calculated one from the Alexandria database"}, "values": {"sites": {"Ru1": {"isomer_shift_mm_per_s": 0.05, "quadrupole_coupling_mm_per_s": 0.22, "Vzz_1e21_V_per_m2": 2.81, "asymmetry": 0, "Vzz_axis": "along c", "contact_hyperfine_field_T": null}, "Ru2": {"isomer_shift_mm_per_s": 0.04, "quadrupole_coupling_mm_per_s": 0.12, "Vzz_1e21_V_per_m2": 1.59, "asymmetry": 0, "Vzz_axis": "along c", "contact_hyperfine_field_T": null}}, "mean_isomer_shift_mm_per_s": 0.05}, "ground_state": {"method": "r²SCAN", "program": "dft", "energy_above_hull_meV_per_atom": 105, "magnetic_order": "antiferromagnetic"}, "notes_on_the_results": {"notes": ["At Ru1 the calculation gives a contact hyperfine field of size 3.0 T.", "At Ru2 the calculation gives a contact hyperfine field of size 0.4 T.", "By Löwdin's projections, Ru1's d orbitals hold 7.30 electrons, and dxy + dx²−y² − (dxz + dyz)/2 − dz² is −0.04, with z along the axis of Vzz; Ru2's d orbitals hold 7.31 electrons, and dxy + dx²−y² − (dxz + dyz)/2 − dz² is 0.00, with z along the axis of Vzz. These counts move charge from anions to cations, so they compare only between sites with like neighbours, and to about 0.03 electron. A positive imbalance makes Vzz more positive, but uneven p orbitals, which aren't counted, often outweigh it.", "The remaining notes are on the crystal's structure and ground state.", "The ground state leaves out spin–orbit coupling, which is strong on Ru, and can change or remove the moments, and with them the order and any gap."]}, "run_times": {"this_property": ["r²SCAN single point with electric field gradients, 2 runs (16 atoms, spin-polarised): 38 s (392 k-points) and 98 s (900 k-points) on 16 vCPUs (AMD EPYC).", "r²SCAN single point (16 atoms, 392 k-points, spin-polarised): 69 s on 16 vCPUs (AMD EPYC).", "Together these used 55 vCPU-minutes."]}}